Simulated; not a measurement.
{"formula": "Sr2Ga2S5", "space_group": "Pbca", "property": "surface energy and band edges", "of": {"face": "(0 0 1)", "termination": "half a plane of Sr, with half a plane of Sr at 0.11 Å and S at 0.37 Å beneath it as cut"}, "method": {"name": "r²SCAN on a slab, with HSE06 for the band edges that are marked so", "program": "dft", "known_error": "In our tests on ten faces, ionisation energies were on average 0.4 eV off in HSE06 and 0.8 in r²SCAN, and up to 1.1 and 1.7 too low (MgO), and seven faces' affinities 0.3 and 0.4 eV off on average, and up to 0.9 and 1.2; the surface energy is untested."}, "notes": ["The band edges are the crystal's own, and leave out the face's states in the gap.", "The cut isn't flat, but goes round some atoms.", "The cut breaks 12.8 Sr–S (2.99 to 3.18 Å) and 2.8 Ga–S (2.34 Å) bonds per nm², besides 1.4 Sr–S (3.63 Å) contacts, for the two new faces together.", "The slab is bare and stoichiometric. A learned potential (PET-OMat) chose its cut and starting positions, from which r²SCAN relaxed it, with its middle held. A reconstruction may have been missed.", "The remaining notes are on the crystal's structure and ground state.", "The gap in r²SCAN is typically 20 to 30% too narrow, by our tests."], "caution": "Some of these results are doubtful; see the notes after them.", "values": {"surface_energy_J_per_m2": 0.65, "ionisation_energy_eV": 4.99, "electron_affinity_eV": 1.83, "ionisation_energy_hse06_eV": 5.39, "electron_affinity_hse06_eV": 1.66, "gap_at_face_eV": 2.97, "empty_surface_states_below_conduction_bottom_eV": 0.19, "tensile_surface_stress_averaged_over_directions_N_per_m": 0.0, "outer_atoms_move_out_from_slab_middle_A": {"Sr": -0.43}}, "structure": {"cell": {"a": 11.202, "b": 12.569, "c": 12.065}, "sites": [["Sr", "8c", -0.0005, 0.1972, 0.0236], ["Sr", "8c", 0.2478, 0.191, 0.7455], ["Ga", "8c", 0.06, 0.5485, 0.2039], ["Ga", "8c", 0.2245, 0.0273, 0.4633], ["S", "8c", 0.0067, 0.7181, 0.2235], ["S", "8c", 0.0709, 0.5635, 0.8834], ["S", "8c", 0.0964, 0.0243, 0.8788], ["S", "8c", 0.2355, 0.2045, 0.4851], ["S", "8c", 0.2484, 0.0396, 0.1375]], "relaxed_in": "r²SCAN", "starting_structure": "a measured one from the Crystallography Open Database", "slab": {"atoms": 144, "thickness_A": 24.1, "surface_cell": {"a": 11.2, "b": 12.57, "gamma": 90.0}}}, "ground_state": {"method": "r²SCAN", "program": "dft", "energy_above_hull_meV_per_atom": 7, "magnetic_order": "none"}, "notes_on_the_results": {"notes": ["Relaxing moves Ga atoms by up to 1.1 Å, so the values are of a face that has rearranged, and may no longer end as it was cut.", "Another cut of this face gives 0.63 J/m².", "Another cut of this face gives 0.68 J/m²."]}, "run_times": {"this_property": ["The learned potential PET-OMat, first guess at the structure, which DFT may not use (72 atoms): 16 s on 4 vCPUs (AMD EPYC).", "The learned potential PET-OMat, screening and relaxations of candidate slabs, 4 runs: from 1.7 min (at most 128 atoms, 1 face) to 12 min (at most 200 atoms, 9 faces) on 16 vCPUs (AMD EPYC), summing to 19 min.", "r²SCAN relaxation in a fixed cell (72 atoms, 4 k-points, cell with vacuum, 5 steps): 3.8 min on 4 vCPUs (Intel Xeon 6975P-C).", "r²SCAN relaxation in a fixed cell, 11 runs (4 k-points, cell with vacuum): from 64 s (72 atoms, 5 steps) to 5.0 min (144 atoms, 7 steps) on 16 vCPUs (Intel Xeon), summing to 31 min.", "r²SCAN single point, 4 runs (72 atoms): from 37 s (1 k-point, cell with vacuum) to 2.2 min (12 k-points) on 4 vCPUs, summing to 4.8 min.", "r²SCAN single point, 17 runs: from 26 s (72 atoms, 2 k-points, cell with vacuum) to 3.6 min (144 atoms, 4 k-points, cell with vacuum) on 16 vCPUs (Intel Xeon), summing to 21 min.", "r²SCAN single point with band energies, 7 runs (4 k-points): from 48 s (72 atoms, bands at 1 k-point) to 12 min (144 atoms, bands at 12 k-points, cell with vacuum) on 16 vCPUs, summing to 53 min.", "HSE06 single point (72 atoms, 2 k-points): 27 s on 32 vCPUs (AMD EPYC).", "HSE06 single point, 6 runs (72 atoms, cell with vacuum): from 68 s (1 k-point) to 2.8 min (2 k-points) on 16 vCPUs (Intel Xeon), summing to 13 min.", "Together these used 37 vCPU-hours.", "These runs were for 6 cuts of its faces together."]}}